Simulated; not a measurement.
{"formula": "NaTl2RhCl6", "space_group": "Fm-3m", "property": "spin–orbit splittings at the band edges", "method": {"name": "r²SCAN with spin–orbit coupling", "program": "dft", "known_error": "In our tests on 11 semiconductors with no atom heavier than tellurium, r²SCAN's split-off energies were typically 5% under the measured ones (in Carrier and Wei, arXiv:cond-mat/0403409), while its gaps are usually too narrow, and its spin splittings have had only one test against measurement (Sakano et al., arXiv:1205.3005)."}, "notes": ["The bands, and so the gap, were made self-consistent with spin–orbit coupling, with no atom moved.", "The crystal has an inversion, which with time reversal keeps every level twofold, so no band's spins are split.", "The remaining notes are on the crystal's structure and ground state.", "In our tests on compounds of Rh, Ir, Pd, Pt or Au with oxygen or a halogen, the gap in r²SCAN+rVV10 was typically 30 to 50% narrower than HSE06's, which may itself be too wide."], "values": {"r²SCAN_gap_without_the_coupling_eV": 1.72, "r²SCAN_gap_with_the_coupling_eV": 1.65, "valence_top_at": "W", "conduction_bottom_at": "X", "valence_spin_splitting_meV": 0, "valence_spin_splitting_coefficient_α_eV_Å": 0, "conduction_spin_splitting_meV": 0, "conduction_spin_splitting_coefficient_α_eV_Å": 0}, "structure": {"cell": {"a": 9.951}, "sites": [["Na", "4a", 0, 0, 0], ["Tl", "8c", 0.25, 0.25, 0.25], ["Rh", "4b", 0.5, 0.5, 0.5], ["Cl", "24e", 0.2655, 0, 0]], "relaxed_in": "r²SCAN+rVV10", "starting_structure": "a calculated one from the Alexandria database"}, "ground_state": {"method": "r²SCAN+rVV10", "program": "dft", "energy_above_hull_meV_per_atom": 27, "magnetic_order": "none"}, "notes_on_the_results": {"notes": ["Without the coupling, neither edge is a threefold level that lies clear of the other bands, so no split-off energy is given."]}, "run_times": {"this_property": ["r²SCAN single point, 2 runs (10 atoms): 3 s (4×4×4 k-mesh) and 4 s (6×6×6 k-mesh) on 4 vCPUs (AMD EPYC).", "r²SCAN single point with band energies, 2 runs (10 atoms, 4×4×4 k-mesh): 9 s (bands at 15 k-points) and 14 s (bands at 21 k-points) on 4 vCPUs (Intel Xeon).", "r²SCAN+SOC single point with band energies (10 atoms, 4×4×4 k-mesh, with a search for the band edges over many further k-points): 11 s on 16 vCPUs (Intel Xeon).", "Together these used 4.9 vCPU-minutes."]}}